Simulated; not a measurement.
{"formula": "MgIr3B", "space_group": "P-62m", "property": "plasma frequency and Fermi velocity", "method": {"name": "r²SCAN", "program": "The DFT code and BoltzTraP2 26.3.1", "known_error": "In our tests on 28 metals, its plasma frequencies missed the measured ones by 13% in the median and were mostly too high, most of all in the magnets Fe and FeSn, at 1.7 and 2.6 times the measured."}, "notes": ["BoltzTraP2 interpolated the bands from 238 irreducible k-points. The sums over the Fermi surface are at 300 K, without spin–orbit coupling. The plasma frequency is Drude's, unscreened. All electrons are taken to have one mean free path λ, which isn't calculated. Correlations that make electrons heavier are left out."], "values": {"plasma_frequency_eV": 3.89, "rms_fermi_velocity_1e5_m_per_s": 3.71, "resistivity_times_mean_free_path_1e-16_ohm_m2": 14.3, "lowest_plasma_frequency_eV": 2.09, "highest_plasma_frequency_eV": 6.06, "resistivity_times_mean_free_path_along_best_axis_1e-16_ohm_m2": 6.85, "resistivity_times_mean_free_path_along_worst_axis_1e-16_ohm_m2": 31.5}, "structure": {"cell": {"a": 9.055, "c": 2.826}, "sites": [["Mg", "3f", 0.3706, 0, 0], ["Ir", "3f", 0.821, 0, 0], ["Ir", "6k", 0.1661, 0.6894, 0.5], ["B", "1b", 0, 0, 0.5], ["B", "2c", "1/3", "2/3", 0]], "relaxed_in": "r²SCAN", "starting_structure": "a calculated one, made by putting other elements into a structure from the Materials Project or the Crystallography Open Database and relaxing it with the learned potential PET-OMat"}, "ground_state": {"method": "r²SCAN", "program": "dft", "energy_above_hull_meV_per_atom": 10, "magnetic_order": "none"}, "notes_on_the_results": {"notes": ["The plasma frequency is 2.09 eV in the ab plane and 6.06 along c, with a root mean square of 3.89. On their own k-mesh, these sums have 0.56 states per eV and atom at the Fermi level.", "The resistivity times λ is 31.5 × 10⁻¹⁶ Ω m² in the ab plane and 6.85 along c, with a harmonic mean of 14.3."]}, "run_times": {"this_property": ["r²SCAN single point with band energies, 5 runs (15 atoms, 350 k-points): from 13 s (bands at 45 k-points) to 37 s (bands at 320 k-points) on 16 vCPUs (AMD EPYC), summing to 2.1 min.", "BoltzTraP2, band interpolation and Boltzmann transport, 3 runs (15 atoms, 12 bands): from 5 s (45 irreducible k-points) to 5 s (238 irreducible k-points) on 4 vCPUs (Intel Xeon), summing to 15 s.", "Together these used 35 vCPU-minutes."]}}